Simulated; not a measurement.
{"formula": "Cr2(PO4)(P2O7)", "space_group": "C2/c", "property": "band gap and magnetic moments under pressure", "method": {"name": "r²SCAN+U (U = 1 eV on Cr), from cells of slightly less and more volume with the shape and atoms relaxed, at 0 K", "program": "dft", "known_error": "In our tests of r²SCAN on nine mostly stiff crystals without moments, the gap's dE/d ln V was on average 1.0 eV from the measured one and its dE/dP 7 meV per GPa, though a soft crystal's error per GPa can be many times that, and those tests say nothing of a magnet's slopes."}, "notes": ["The remaining notes are on the crystal's structure and ground state.", "In our tests on oxides, the gap in r²SCAN with a U missed measured ones by 0.5 eV on average, and was about as often too wide as too narrow.", "r²SCAN+U can choose the wrong magnetic order, or give one to a crystal that really has none."], "caution": "Some of these results are doubtful; see the notes after them.", "structure": {"cell": {"a": 11.436, "b": 8.37, "c": 8.713, "beta": 113.72}, "sites": [["Cr", "8f", 0.1259, 0.2392, 0.0391], ["P", "4e", 0, 0.0426, 0.25], ["P", "8f", 0.1097, 0.4364, 0.7099], ["O", "4e", 0, 0.4796, 0.25], ["O", "8f", 0.0446, 0.3232, 0.5652], ["O", "8f", 0.0769, 0.056, 0.9047], ["O", "8f", 0.0949, 0.1474, 0.2122], ["O", "8f", 0.1856, 0.4329, 0.1754], ["O", "8f", 0.1901, 0.3417, 0.8718]], "relaxed_in": "r²SCAN+U (U = 1 eV on Cr)", "starting_structure": "a calculated one from the Materials Project"}, "values": {"gap_slope_with_pressure_meV_per_GPa": -5.1, "gap_slope_with_log_volume_eV": 0.45, "least_direct_gap_slope_with_log_volume_eV": 1.25, "log_moment_slope_with_log_volume": 0.23, "hydrostatic_bulk_modulus_GPa": 88.3}, "ground_state": {"method": "r²SCAN+U", "program": "dft", "energy_above_hull_meV_per_atom": 12, "band_gap_eV": 0.08, "magnetic_order": "ferromagnetic", "kind_of_order_is_decided_in_this_method": false}, "notes_on_the_results": {"notes": ["With 1% less and more volume (steps of 0.01 in ln V), and the shape and atoms relaxed, in the same magnetic order, the pressure changes by +0.90 and −0.87 GPa, which is a bulk modulus of 88.3 GPa. Each 1% of volume changes a by 0.45%, b by 0.15% and c by 0.37%, and the angles too.", "The r²SCAN+U gap changes by −5 meV when squeezed and by +4 meV when stretched, so dE/d ln V is 0.45 eV and dE/dP is −5.1 meV per GPa.", "The least direct gap changes by −13 meV when squeezed and by +12 meV when stretched, so its dE/d ln V is 1.25 eV and its dE/dP is −14.1 meV per GPa.", "The integral of the spin density's size, which is 0.37 μB per atom, changes by −0.22% when squeezed and by +0.23% when stretched, so d ln m/d ln V is 0.23. The net moment doesn't change.", "A slope of under 1 eV in the volume is within the method's error, so even its sign is unsure.", "The remaining notes are on the crystal's structure and ground state.", "The magnetic order is undecided, since the lowest states are too close to rank with confidence."]}, "run_times": {"this_property": ["r²SCAN+U relaxation in a fixed cell, 7 runs (32 atoms, 245 k-points, spin-polarised): from 83 s (2 steps) to 3.2 min (7 steps) on 16 vCPUs (AMD EPYC), summing to 15 min.", "r²SCAN+U single point with band energies, 3 runs (32 atoms, 245 k-points, bands at 183 k-points, spin-polarised): 84 s to 1.7 min each on 16 vCPUs (AMD EPYC), summing to 4.8 min.", "Together these used 5.3 vCPU-hours."]}}